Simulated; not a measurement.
{"formula": "Ce2O3", "space_group": "P-3m1", "property": "relaxed structure and ground state", "method": {"name": "PBE0", "program": "dft", "in_general": "The crystal is relaxed with density functional theory in a plane-wave PAW code, using PBE0, a hybrid functional with a quarter of exact exchange, with spin. DFT starts from a learned potential's guess (PET-MAD or PET-OMat) where that lies near the starting structure, and from the starting structure too where the guess goes far. A few collinear magnetic orders are tried wherever a moment survives, and the relaxation keeps the starting symmetry unless such an order lowers it. All this is at 0 K, for perfectly ordered crystals, without zero-point energy, spin–orbit coupling, a Hubbard U or long-range dispersion forces. Here r²SCAN relaxes each crystal first and searches its magnetic orders. PBE0 then relaxes it again on a coarser k-mesh, and its energy is corrected to the usual mesh by the change that r²SCAN shows between the two. In HSE06, where we tested it, that leaves an error of about 2 meV per atom in an insulator, and up to 20 in a metal. Where both functionals give a crystal no moments and a gap of over 0.15 eV, and r²SCAN shows that the coarser mesh displaces its structure, that is corrected in the same way.", "caveats": ["Elemental Ce has several states of the f electrons in PBE0, and we haven't checked that the lowest is found. So a formation energy is less sure than usual.", "A structure of 1926 has it in P321. This is the accepted one, in P-3m1."]}, "notes": ["Ce's 4f electrons are in the valence. Functionals often place such levels poorly, and we haven't tested PBE0 on them.", "Elemental Ce has several states of the f electrons in PBE0, and we haven't checked that the lowest is found. So a formation energy is less sure than usual."], "structure": {"cell": {"a": 3.865, "c": 6.098}, "sites": [["Ce", "2d", "1/3", "2/3", 0.2466], ["O", "1a", 0, 0, 0], ["O", "2d", "1/3", "2/3", 0.6453]], "relaxed_in": "PBE0", "starting_structure": "a calculated one from the Materials Project", "before_relaxation": {"space_group": "P-3m1", "cell": {"a": 3.871, "c": 5.896}, "sites": [["Ce", "2d", "1/3", "2/3", 0.2387], ["O", "1a", 0, 0, 0], ["O", "2d", "1/3", "2/3", 0.6489]]}}, "values": {"volume_Å3_per_atom": 15.78, "density_g_per_cm3": 6.91, "formation_energy_eV_per_atom": -3.591, "band_gap_eV": 3.68, "least_direct_gap_eV": 3.71, "magnetic_order": "antiferromagnetic", "net_spin_moment_μB_per_formula_unit": 0.0, "largest_atomic_spin_moment_μB": 0.92}, "notes_on_the_results": {"notes": ["Relaxed Ce₂O₃: space group P-3m1, 5 atoms in the primitive cell, 15.78 Å³ per atom, 6.91 g/cm³", "Neighbours: Ce has 7 O (3 at 2.33, 1 at 2.43 and 3 at 2.69 Å). O1 has 6 Ce at 2.69 Å. O2 has 4 Ce (3 at 2.33 and 1 at 2.43 Å). The shortest Ce–Ce distance is 3.75 Å.", "Formation energy: −3.591 eV per atom, from double hcp Ce (space group P6_3/mmc, ferromagnetic in the lowest state that our search found in PBE0; PBE0 puts this form 16 meV per atom lower than fcc Ce) and O₂ molecules.", "Magnetism: antiferromagnetic, with no net moment. Spins are opposed in all of the Ce–Ce pairs at 3.75 Å and in all at 3.81 Å. The spins form alternating (001) layers, 3.1 Å apart. The pairs that O bridges at over 140° are Ce–O–Ce at 5.38 Å (180°), all opposed. The moments within atomic spheres, whose radii are about 0.4 of each atom's shortest bond and so grow with it, are Ce ±0.92 μB. r²SCAN searched the magnetic orders from 16 collinear starts, and its best with opposed spins was then relaxed in PBE0, as were parallel spins. In PBE0 it lies 1.9 meV per Ce below them. In r²SCAN itself, the best order with opposed spins lies 2.9 meV per Ce below parallel spins.", "r²SCAN had relaxed the crystal to 15.74 Å³ per atom.", "Band gap (PBE0): 3.68 eV, indirect, from Γ to K. The least direct gap is 3.71 eV, at K. On this structure r²SCAN's gap is 0.57 eV, and direct."]}, "run_times": {"this_calculation": ["r²SCAN single point, 19 runs: from 3 s (5 atoms, 288 k-points, light settings) to 94 s (5 atoms, 500 k-points, spin-polarised) on 4 vCPUs, summing to 10 min.", "r²SCAN single point, 12 runs (spin-polarised): from 19 s (20 atoms, 72 k-points, light settings) to 13 min (20 atoms, 288 k-points) on 16 vCPUs, summing to 35 min.", "r²SCAN relaxation, 8 runs (spin-polarised): from 26 s (5 atoms, 600 k-points, 8 steps) to 26 min (20 atoms, 288 k-points, 5 steps) on 16 vCPUs, summing to 71 min.", "r²SCAN relaxation (20 atoms, 288 k-points, spin-polarised, 4 steps): 17 min on 32 vCPUs (AMD EPYC).", "r²SCAN relaxation, with its SCF unconverged, 4 runs (spin-polarised): from 27 s (5 atoms, 480 k-points) to 3.6 min (20 atoms, 288 k-points) on 16 vCPUs (AMD EPYC), summing to 6.2 min.", "PBE0 single point, 5 runs (spin-polarised): from 52 s (5 atoms, 108 k-points) to 69 min (20 atoms, 48 k-points) on 16 vCPUs, summing to 2.0 h.", "PBEsol+U single point, 5 runs (spin-polarised): from 3 s (5 atoms, 36 k-points) to 49 s (20 atoms, 8 k-points) on 4 vCPUs (AMD EPYC), summing to 99 s.", "PBEsol+U search for the lowest filling of the orbitals, 2 runs (spin-polarised, light settings): 12 s (5 atoms, 36 k-points) and 50 s (20 atoms, 8 k-points) on 4 vCPUs (AMD EPYC).", "PBE0 relaxation, 2 runs (spin-polarised, 6 steps): 17 min (5 atoms, 192 k-points) and 1.7 h (20 atoms, 48 k-points) on 16 vCPUs.", "r²SCAN single point with band energies (5 atoms, 500 k-points, bands at 390 k-points, spin-polarised): 36 s on 16 vCPUs (Intel Xeon).", "r²SCAN single point with band energies, 2 runs (5 atoms, 500 k-points, spin-polarised): 76 s (bands at 9 k-points) and 82 s (bands at 23 k-points) on 4 vCPUs (Intel Xeon).", "PBE0 single point with band energies (5 atoms, 108 k-points, bands at 1 k-point, spin-polarised): 77 s on 16 vCPUs (Intel Xeon).", "Together these used 105 vCPU-hours."]}}